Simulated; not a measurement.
{"formula": "LiVO(CO3)", "space_group": "P2_1/c", "property": "orbital make-up of the electronic states", "method": {"name": "r²SCAN+U (U = 1 eV on V), with Löwdin's projections of the states", "program": "our DFT code", "known_error": "In our tests on eleven compounds of Cr to Ni, VASP's U, which acts on other orbitals than our DFT code's, gave the d states 1 to 9 points more of the valence edge, in one made the lowest empty state another band's, and moved the d states' centre up by up to 0.4 eV and the anion's p down by up to 0.6 in the five where those were compared, while another choice of orbitals often changes a share by 10 to 60% of itself."}, "notes": ["Our DFT code projects the states on free atoms' orbitals, made orthogonal by Löwdin's method, and our own script averages over energy, so counts and shares are approximate.", "A shell's centre is the mean energy of the middle 80% of its filled states, over all its element's atoms, and its marks are the means around their 10% and 90% points. Its count includes its share of the bonds, so a formally empty shell has one too.", "What a shell has below the lowest energy that is counted, as in the 2s bands of N, O and F, is left out, so its count can be short.", "Energies are from the valence-band top, and states are counted down to −12 eV. A shell may have gaps between its marks, so its centre is a mean and needn't be a level. Weight in a distant band can pull a mark far out, and the centre too.", "The U lowers the filled states of the shell that it acts on and raises the empty ones, so these figures depend on its size.", "The shares of the highest filled and the lowest empty state are means over any states that are degenerate with them. Those within 0.3 eV can differ, since a flatter band nearby can outweigh that state.", "The rest of the states lies in shells that aren't named, such as most elements' outer s, or in no orbital, as between the atoms. Most metals' empty p shells aren't projected on, so their neighbours' counts and shares take in part of that weight.", "The remaining notes are on the crystal's structure and ground state.", "In our tests on oxides, the gap in r²SCAN with a U missed measured ones by 0.5 eV on average, and was about as often too wide as too narrow.", "r²SCAN+U can choose the wrong magnetic order, or give one to a crystal that really has none."], "caution": "The crystal's structure or ground state is in some doubt; see the notes after the results.", "structure": {"cell": {"a": 3.118, "b": 9.261, "c": 9.24, "beta": 91.61}, "sites": [["Li", "4e", 0.2496, 0.1927, 0.4078], ["V", "4e", 0.2629, 0.5612, 0.3813], ["C", "4e", 0.245, 0.6307, 0.8348], ["O", "4e", 0.2343, 0.5077, 0.7606], ["O", "4e", 0.2403, 0.6288, 0.9689], ["O", "4e", 0.2466, 0.1122, 0.9983], ["O", "4e", 0.2654, 0.7495, 0.7606]], "relaxed_in": "r²SCAN+U (U = 1 eV on V)", "starting_structure": "a calculated one from the Materials Project"}, "values": {"filled_shells": {"V 3d": {"electrons_per_atom": 3.1, "centre_eV": -2.19, "lower_mark_eV": -6.0, "upper_mark_eV": -0.1}, "C 2p": {"electrons_per_atom": 1.4, "centre_eV": -7.9, "lower_mark_eV": -8.8, "upper_mark_eV": -6.3}, "O 2p": {"electrons_per_atom": 4.9, "centre_eV": -4.76, "lower_mark_eV": -8.8, "upper_mark_eV": -2.3}}, "shares_within_0.3_eV_of_the_valence_band_top_percent": {"V 3d": 78, "O 2p": 20, "the rest": 2}, "shares_within_0.3_eV_of_the_conduction_band_bottom_percent": {"V 3d": 81, "O 2p": 16, "C 2p": 1, "the rest": 2}, "shares_of_the_highest_filled_state_percent": {"V 3d": 71, "O 2p": 26, "the rest": 2}, "shares_of_the_lowest_empty_state_percent": {"V 3d": 79, "O 2p": 17, "C 2p": 1, "the rest": 2}, "other_spins_edge_below_the_valence_band_top_eV": 1.6, "other_spins_edge_above_the_conduction_band_bottom_eV": 1.17, "top_and_bottom_have_opposite_spins": false}, "ground_state": {"method": "r²SCAN+U", "program": "our DFT code", "energy_above_hull_meV_per_atom": 41, "magnetic_order": "ferromagnetic", "kind_of_order_is_decided_in_this_method": false}, "notes_on_the_results": {"notes": ["The remaining notes are on the crystal's structure and ground state.", "The magnetic order is undecided, since the lowest states are too close to rank with confidence.", "The gap depends on the order: in r²SCAN+U and on the same k-points, another state, with opposed spins and no net moment, has a gap that is 0.06 eV wider.", "The electrons with a U may settle in several states, and this is the lowest that a search found in this cell."]}, "run_times": {"this_property": ["Our DFT code, r²SCAN+U single point with density of states (28 atoms, 72 k-points, 648-point k-mesh for the density of states, spin-polarised): 1.8 min on 16 vCPUs (Intel Xeon)."]}}